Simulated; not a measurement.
{"formula": "C12H16INO2S", "space_group": "P2_1", "property": "relaxed structure and formation energy", "method": {"name": "r²SCAN+rVV10", "program": "dft", "known_error": "On molecular and organic crystals with hydrogen in our tests, none with a Hubbard U, it put 14 formation energies 0.1 eV per atom below their measured enthalpies, and made volumes 5% too small, on average. Its competing phases and elements may have used any of our builds. Put on one zero, their energies agreed within 0.13 meV per atom in nine of ten, but about one magnetic run in fifty ended in another state."}, "notes": ["The values with spin–orbit coupling rest on a further run, with no atom moved. All the others leave it out.", "The hull is built from a list of measured and predicted phases of these elements, in the same method. Most of those were relaxed by a learned potential and then loosely by DFT, which in a few left the potential's cell as it was.", "The formation energy leaves out zero-point energy, which matters with so much hydrogen.", "The cohesive energy is relative to free atoms, and not to free molecules.", "An organic compound can lie far above the hull and still keep, since its bonds change only over high barriers.", "The groups are judged by their atoms' distances, and leave out bonds to metals.", "A label such as C1 counts that element's sites, in the structure's order.", "The formation energy is relative to graphite, H₂ molecules, O₂ molecules, N₂ molecules, orthorhombic S₈ and solid I₂.", "Our list of phases has no other structure of this formula, so none was compared.", "In a crystal of molecules, the gap in r²SCAN+rVV10 was typically 35 to 45% narrower than by G₀W₀ in our tests.", "With spin–orbit coupling a gap in r²SCAN+rVV10 is usually too narrow, so it needn't be nearer the real one than the gap without."], "structure": {"cell": {"a": 7.316, "b": 7.487, "c": 11.908, "beta": 93.16}, "sites": [["C", "2a", -0.0106, 0, 0.4781], ["C", "2a", 0.0883, 0.8434, 0.2785], ["C", "2a", 0.0935, 0.389, 0.7071], ["C", "2a", 0.1442, 0.4639, 0.606], ["C", "2a", 0.1729, 0.958, 0.4644], ["C", "2a", 0.1657, 0.6242, 0.9531], ["C", "2a", 0.2193, 0.8756, 0.3649], ["C", "2a", 0.2451, 0.8086, 0.9764], ["C", "2a", 0.3159, 0.8614, 0.8628], ["C", "2a", 0.318, 1.0044, 0.5529], ["C", "2a", 0.3991, 0.6891, 0.8188], ["C", "2a", 0.3971, 0.1696, 0.1525], ["H", "2a", 0.0491, 0.5625, 0.4445], ["H", "2a", 0.0309, 0.6341, 0.9083], ["H", "2a", 0.1256, 0.7807, 0.201], ["H", "2a", 0.1427, 0.9016, 1.0045], ["H", "2a", 0.1547, 0.542, 0.0279], ["H", "2a", 0.2005, 0.9031, 0.8069], ["H", "2a", 0.2869, 0.4914, 0.5925], ["H", "2a", 0.2642, 1.0149, 0.6362], ["H", "2a", 0.3601, 0.838, 0.3532], ["H", "2a", 0.3571, 0.8, 0.0409], ["H", "2a", 0.378, 0.1347, 0.5347], ["H", "2a", 0.3477, 0.038, 0.1739], ["H", "2a", 0.3721, 0.6757, 0.728], ["H", "2a", 0.3587, 0.2023, 0.0652], ["H", "2a", 0.4147, 0.9704, 0.8674], ["H", "2a", 0.4293, 0.9071, 0.5563], ["O", "2a", 0.1741, 0.246, 0.9015], ["O", "2a", 0.4251, 0.2981, 0.7709], ["N", "2a", 0.302, 0.5465, 0.8797], ["S", "2a", 0.258, 0.3548, 0.8189], ["I", "2a", 0.2426, 0.3512, 0.2529]], "relaxed_in": "r²SCAN+rVV10", "before_relaxation": {"source": "a measured one from the Crystallography Open Database", "space_group": "P2_1", "cell": {"a": 7.635, "b": 7.708, "c": 12.071, "beta": 93.17}, "sites": [["C", "2a", 0.0007, 0, 0.4699], ["C", "2a", 0.0698, 0.8513, 0.2711], ["C", "2a", 0.1002, 0.399, 0.7101], ["C", "2a", 0.1366, 0.4698, 0.6096], ["C", "2a", 0.1693, 0.9548, 0.4509], ["C", "2a", 0.1722, 0.6322, 0.9444], ["C", "2a", 0.2011, 0.8782, 0.3524], ["C", "2a", 0.2361, 0.8149, 0.9619], ["C", "2a", 0.309, 0.8607, 0.8511], ["C", "2a", 0.3186, 0.9907, 0.5368], ["C", "2a", 0.398, 0.6969, 0.8147], ["C", "2a", 0.4081, 0.1839, 0.1523], ["H", "2a", 0.0235, 0.5519, 0.4631], ["H", "2a", 0.0566, 0.6299, 0.9068], ["H", "2a", 0.0957, 0.8012, 0.2038], ["H", "2a", 0.1406, 0.8918, 0.9788], ["H", "2a", 0.1685, 0.5705, 0.0143], ["H", "2a", 0.2155, 0.8942, 0.7977], ["H", "2a", 0.2514, 0.4974, 0.5944], ["H", "2a", 0.2795, 0.9688, 0.6097], ["H", "2a", 0.3147, 0.843, 0.3395], ["H", "2a", 0.3265, 0.8209, 0.0214], ["H", "2a", 0.3545, 0.1096, 0.5315], ["H", "2a", 0.368, 0.0664, 0.1645], ["H", "2a", 0.379, 0.6819, 0.7343], ["H", "2a", 0.3892, 0.2101, 0.074], ["H", "2a", 0.3925, 0.9553, 0.8594], ["H", "2a", 0.416, 0.9163, 0.5233], ["O", "2a", 0.1979, 0.262, 0.8981], ["O", "2a", 0.4219, 0.3232, 0.7627], ["N", "2a", 0.3058, 0.5575, 0.874], ["S", "2a", 0.267, 0.3706, 0.8153], ["I", "2a", 0.2588, 0.3627, 0.248]]}}, "values": {"formation_energy_eV_per_atom": -0.166, "energy_above_hull_meV_per_atom": 197, "cohesive_energy_eV_per_atom": 4.56, "band_gap_eV": 3.96, "gap_is_direct": false, "least_direct_gap_eV": 4.0, "density_g_per_cm3": 1.86, "volume_Å3_per_atom": 9.87, "magnetic_order": "none", "formation_energy_with_spin_orbit_eV_per_atom": -0.165, "band_gap_with_spin_orbit_eV": 3.84, "least_direct_gap_with_spin_orbit_eV": 3.86, "covalent_groups_of_non_metals_per_formula_unit": {"C12H16INO2S": 1}, "dimensions_of_bonding": 0, "is_polar": true, "nearest_neighbours_Å": {"C–H": 1.08, "C–C": 1.39, "O–S": 1.44, "C–N": 1.48, "C–I": 2.17}, "neighbours": {"C1, C2, C4 and C7": "1 H at 1.08 Å and 2 C at 1.39 to 1.40 Å (C–C–C 119 to 121°)", "C3": "2 C at 1.39 and 1.40 Å (120° apart) and 1 S at 1.76 Å", "C5": "3 C (2 at 1.40 and 1 at 1.49 Å)", "C6": "2 H at 1.09 and 1.10 Å (109° apart), 1 N at 1.48 Å and 1 C at 1.52 Å (N–C–C 102°)", "C8 and C9": "2 H at 1.09 Å (108 to 109° apart) and 2 C at 1.52 to 1.53 Å (C–C–C 103 to 104°)", "C10": "3 H (2 at 1.09 and 1 at 1.10 Å) and 1 C at 1.49 Å", "C11": "1 H at 1.09 Å, 1 N at 1.49 Å and 2 C at 1.52 and 1.53 Å", "C12": "2 H at 1.09 Å (111° apart), 1 C at 1.52 Å and 1 I at 2.17 Å (C–C–I 111°)", "H1, H2, H3, H4, H5, H6, H7, H8, H9, H10, H11, H12, H13, H14, H15 and H16": "1 C at 1.08 to 1.10 Å", "O1 and O2": "1 S at 1.44 Å", "N": "2 C at 1.48 and 1.49 Å and 1 S at 1.63 Å", "S": "2 O at 1.44 Å (120° apart), 1 N at 1.63 Å and 1 C at 1.76 Å", "I": "1 C at 2.17 Å"}, "lowest_mixture_of_other_formulas": [{"formula": "CH4", "space_group": "I-43m", "share_of_atoms": 0.303, "formation_energy_eV_per_atom": -0.258, "structure_is_from": "the Materials Project"}, {"formula": "C", "share_of_atoms": 0.303}, {"formula": "H2O", "space_group": "R-3", "share_of_atoms": 0.182, "formation_energy_eV_per_atom": -1.067, "structure_is_from": "the Materials Project"}, {"formula": "NH4I", "space_group": "P4/nmm", "share_of_atoms": 0.182, "formation_energy_eV_per_atom": -0.499, "structure_is_from": "the Materials Project"}, {"formula": "S", "share_of_atoms": 0.03}], "energy_above_that_mixture_meV_per_atom": 197}, "measured": ["Measured at 294 K: a = 7.635 Å, b = 7.708 Å, c = 12.071 Å and β = 93.17° (Acta Crystallographica E, 2008; COD 2217167). The relaxed volume is 8.2% smaller. In the measured cell, the relaxed fractional coordinates put every atom but H within 0.26 Å of its measured place, and every H within 0.54 Å. A measured place of H is often rough, above all where it was found with X-rays, which hardly see H and put it too near the atom that it is bonded to."], "notes_on_the_results": {"notes": ["DFT reaches this structure both by itself and after a learned potential has taken the relaxation's first steps. No distortion of lower symmetry was looked for, except any that an order of spins or orbitals brings, so the crystal may be unstable against one.", "Its volume ends 8% smaller than in the measured structure from which it began. The calculation leaves out thermal and zero-point expansion.", "The strongest bonds, judged by their lengths, form separate C₁₂H₁₆O₂NSI groups, and the shortest contact between those is H–O at 2.24 Å. Between atoms other than H it is C–O at 3.10 Å.", "No moments survive from a start with parallel spins.", "The band gap is indirect, from the zone-boundary point k = (0, 0, 0.5) to the zone-boundary point k = (0.5, 0, 0). The least direct gap lies at the zone-boundary point k = (0.5, 0, 0). Here k is in the reciprocal axes of the conventional cell."]}, "run_times": {"relaxation_and_ground_state": ["The learned potential PET-MAD, first guess at the structure, which DFT may not use (66 atoms): 48 s on 4 vCPUs (AMD EPYC).", "r²SCAN+rVV10 single point, 3 runs (66 atoms): from 14 s to 16 s (both of those: 18 k-points, spin-polarised) on 16 vCPUs, summing to 44 s.", "r²SCAN+rVV10 relaxation, 3 runs (66 atoms): from 27 s (60 k-points, 2 steps) to 2.1 min (18 k-points, 14 steps) on 16 vCPUs, summing to 3.3 min.", "r²SCAN+rVV10 single point with band energies, 2 runs (66 atoms, 18 k-points): 25 s (bands at 38 k-points) and 63 s (bands at 67 k-points) on 16 vCPUs.", "r²SCAN+rVV10+SOC single point with band energies, 2 runs (66 atoms, 12 k-points): 43 s (bands at 13 k-points) and 73 s (with a search for the band edges over many further k-points) on 16 vCPUs (Intel Xeon).", "Together these used 2.0 vCPU-hours."]}}